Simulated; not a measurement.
{"subject": "Segregation of Si to the coincidence interface of Rh(111) with N-terminated TiN(111)", "series": ["Guests at the coincidence interface of Rh(111) with N-terminated TiN(111), in which the guest changes", "Si at the interfaces of Rh (fcc), in which the other material or the faces that meet changes"], "method": "Plane-wave PAW r²SCAN, at a cutoff of 510 eV, with no spin–orbit coupling, zero-point energy or entropy. The periodic cell has 187 sites and one guest for every 1.00 nm² of the interface, 10.7 Å from its images. Its size is fixed, and its second interface, whose atoms are held, is 12.7 Å away across the Rh. The learned potential PET-MAD proposed forms at the interface from 72 starts. r²SCAN relaxed 10 of those forms, mostly the likeliest to be lowest. The perfect crystal, in a cell of 108 sites, was searched likewise. The starts had the guest both on sites and in holes, and an atom that it replaces goes to the perfect crystal. A guest beside a vacancy wasn't tried, and a large one may lie lower there. Nor was it tried on the sites of the TiN or inside that, where it may lie lower. Relaxations ran to 0.015 eV/Å, looser than the program's default, on 4 k-points with a Gaussian smearing of 0.25 eV. Each energy is a single point on 25 k-points, at a smearing of 0.15 eV, with a search for lower electronic states, extrapolated to no smearing. In those the program solves a few k-points and interpolates to the rest, which isn't its default, and the search's trials take a coarser mesh. The other cells' meshes are about as dense. The other methods are such single points on r²SCAN's lowest structures, scaled to their own volume of Rh: PBEsol (480 eV, lengths × 0.9943) and RPBE (480 eV, lengths × 1.0142). Neighbours are an element's atoms up to 1.25 times as far as its nearest. A segregation energy is a form's energy less that of the guest's lowest form in the perfect crystal, so a negative one means that the interface binds it. Whether the guest would dissolve or precipitate isn't tested.", "known_errors": "In our tests on 6 cases at interfaces, twice the area moved the lowest segregation energy by 0.04 eV on average (8% of the mean size, and at most 0.11 eV), and the change in the work of separation by 0.07 eV on average (8% of the mean size, and at most 0.18 eV). Harder searches on other potentials found a form over 0.05 eV lower, in the bulk or at the interface, in none of 20 random cases, and on the faces in 4 of 20. None of those tests had a compound wire or SiO2. ", "lab_check": "Too few measurements could be compared to pass or fail our segregation energies at interfaces. Against the only one, a loosely measured enthalpy at Al's interface with Al₂O₃, r²SCAN bound the guest too weakly, by 57% of the measured size.", "clean_interface": {"method": "r²SCAN", "surface_cells_of_wire_and_partner": [16, 13], "angle_between_their_shortest_lattice_vectors_deg": 13.9, "wire_strain_percent": 0, "partner_principal_strains_percent": [-0.4, -0.4], "wire_thickness_A": 12.7, "partner_thickness_A": 8.9, "wire_atoms_in_a_full_layer": 16, "wire_atoms_added_at_the_interface": 0, "wires_outer_layers": [{"atoms": 16, "spacing_from_the_partners_first_layer_A": 1.83}], "pairs_across_the_interface": {"Rh-N": {"shortest_A": 1.98, "within_2.56_A": {"pairs_per_nm2": 19.0, "mean_A": 2.12}}, "Rh-Ti": {"shortest_A": 2.86, "within_3.62_A": {"pairs_per_nm2": 33.0, "mean_A": 3.22}}}, "work_of_separation_J_m2": 2.13, "work_of_parting_one_layer_within_the_wire_J_m2": 4.41, "found_by": "learned potentials' searches over translations and the number of the wire's atoms, with the lowest forms relaxed in r²SCAN. The orientation and termination were chosen, and the interface was kept sharp."}, "in_the_perfect_crystal": [{"form": "in place of Rh", "r²SCAN": {"site_without_the_guest": {"neighbours": "12 Rh at a mean 2.69 Å", "Voronoi_volume_A3": 13.7}, "guest_to_neighbours_A": {"Rh": [2.66, 2.66, 2.66, 2.66, 2.66, 2.66, 2.66, 2.66, 2.66, 2.66, 2.66, 2.66]}, "guest_Voronoi_volume_A3": 13.3, "largest_move_of_the_host_A": 0.03, "guest_Bader_charge_e": 0.66}}], "at_the_interface": [{"form": "in place of Rh, 3.1 Å from the plane", "such_places_per_nm2": 1.0, "r²SCAN": {"site_without_the_guest": {"neighbours": "12 Rh at a mean 2.68 Å", "Voronoi_volume_A3": 13.6}, "guest_to_neighbours_A": {"Rh": [2.58, 2.58, 2.58, 2.62, 2.62, 2.62, 2.69, 2.69, 2.7, 2.72, 2.72, 2.73]}, "guest_Voronoi_volume_A3": 13.2, "largest_move_of_the_host_A": 0.04, "guest_Bader_charge_e": 0.73, "segregation_energy_eV": -0.26}}, {"form": "in place of Rh, 3.1 Å from the plane", "such_places_per_nm2": 3.0, "r²SCAN": {"site_without_the_guest": {"neighbours": "12 Rh at a mean 2.68 Å", "Voronoi_volume_A3": 13.7}, "guest_to_neighbours_A": {"Rh": [2.54, 2.55, 2.63, 2.63, 2.63, 2.65, 2.69, 2.7, 2.71, 2.71, 2.71, 2.73]}, "guest_Voronoi_volume_A3": 13.2, "largest_move_of_the_host_A": 0.15, "guest_Bader_charge_e": 0.72, "segregation_energy_eV": -0.17}}, {"form": "in place of Rh, 0.9 Å from the plane (the tightest site)", "such_places_per_nm2": 3.0, "r²SCAN": {"site_without_the_guest": {"neighbours": "2 N at a mean 2.25 Å, 9 Rh at a mean 2.70 Å and 1 Ti at a mean 2.87 Å", "Voronoi_volume_A3": 12.8}, "guest_off_that_site_A": 0.53, "guest_to_neighbours_A": {"Rh": [2.34, 2.36, 2.37, 2.39, 2.41, 2.68, 2.73, 2.82, 2.88], "N": [2.79, 2.82, 3.47, 3.49]}, "guest_Voronoi_volume_A3": 12.7, "largest_move_of_the_host_A": 0.34, "guest_Bader_charge_e": 1.2, "segregation_energy_eV": -0.16}}, {"form": "in place of Rh, 3.1 Å from the plane", "such_places_per_nm2": 3.0, "r²SCAN": {"site_without_the_guest": {"neighbours": "12 Rh at a mean 2.69 Å", "Voronoi_volume_A3": 13.7}, "guest_to_neighbours_A": {"Rh": [2.54, 2.59, 2.62, 2.64, 2.66, 2.67, 2.69, 2.69, 2.7, 2.7, 2.71, 2.71]}, "guest_Voronoi_volume_A3": 13.3, "largest_move_of_the_host_A": 0.06, "guest_Bader_charge_e": 0.68, "segregation_energy_eV": -0.15}}, {"form": "in place of Rh, 3.1 Å from the plane (the roomiest site)", "such_places_per_nm2": 3.0, "r²SCAN": {"site_without_the_guest": {"neighbours": "12 Rh at a mean 2.69 Å", "Voronoi_volume_A3": 13.8}, "guest_to_neighbours_A": {"Rh": [2.54, 2.62, 2.63, 2.64, 2.66, 2.67, 2.67, 2.68, 2.69, 2.71, 2.71, 2.72]}, "guest_Voronoi_volume_A3": 13.3, "largest_move_of_the_host_A": 0.09, "guest_Bader_charge_e": 0.67, "segregation_energy_eV": -0.11}}, {"form": "in place of Rh, 1.0 Å from the plane", "such_places_per_nm2": 1.0, "r²SCAN": {"site_without_the_guest": {"neighbours": "1 N at a mean 1.98 Å and 9 Rh at a mean 2.68 Å", "Voronoi_volume_A3": 12.9}, "guest_to_neighbours_A": {"N": [1.8]}, "guest_Voronoi_volume_A3": 12.3, "largest_move_of_the_host_A": 0.08, "guest_Bader_charge_e": 1.22, "segregation_energy_eV": -0.1}}], "lowest_form": {"segregation_energy_eV": {"r²SCAN": -0.26, "PBEsol": -0.2, "RPBE": -0.21}, "agreement": "The methods agree on the sign. In r²SCAN, PBEsol and RPBE the interface binds the guest. They span 0.06 eV, or 23% of the largest."}, "cohesion": {"method": "The cell is parted between its two materials by 13 Å of vacuum, with a dipole correction, and relaxed. The change in the work of separation is the guest's energy on the faces less that in its lowest form at the interface (Rice and Wang's measure), so a positive one strengthens it and a negative one embrittles it. This is ideal brittle parting, with no plasticity, and it matters only as far as the guest gathers there. r²SCAN relaxed 3 of the potential's forms on the faces. The two materials stay joined at the cell's second interface.", "lab_check": "This sort missed its lab check, of the sign of a guest's effect on adhesion. With the guest in the lowest form that counted on either face, r²SCAN (in some cases r²SCAN+rVV10) had the right sign in 12 of 13 cases where it lowers a measured adhesion, and in 6 of 11 where it raises one (3 of 11 before we found values on oxides' faces unsound, and stopped counting them). With the guest kept on the wire's face those were 9 of 13 and 9 of 11. Most of the measurements are loose, and a bare face can be far more reactive than a real one.", "doubts": ["Some of these results are doubtful; see the notes after them."], "with_the_guest_on_the_face_of_the_wire": {"form": "in place of Rh, 0.1 Å beneath the outermost plane of the face of Rh", "r²SCAN": {"site_without_the_guest": {"neighbours": "9 Rh at a mean 2.68 Å"}, "guest_to_neighbours_A": {"Rh": [2.52, 2.52, 2.52, 2.67, 2.67, 2.67, 2.67, 2.67, 2.68]}, "largest_move_of_the_host_A": 0.03, "guest_Bader_charge_e": 0.52, "change_in_work_function_eV": -0.03, "segregation_energy_eV": -0.65}, "change_in_work_of_separation_eV_per_guest": {"r²SCAN": -0.39, "PBEsol": -0.48, "RPBE": -0.36}, "at_this_coverage": {"r²SCAN": {"J_m2": -0.06, "percent_of_the_clean_work": -2.9}}, "agreement": "The methods agree on the sign. In r²SCAN, PBEsol and RPBE it lowers the work of separation of the interface. They span 0.12 eV, or 25% of the largest."}, "with_the_guest_on_the_face_of_the_other_material": {"form": "added, 1.0 Å beyond the outermost plane of the face of TiN", "r²SCAN": {"guest_to_neighbours_A": {"N": [1.82, 1.82, 1.82]}, "largest_move_of_the_host_A": 0.24, "guest_Bader_charge_e": 2.09, "change_in_work_function_eV": -0.66, "segregation_energy_eV": -0.24}, "change_in_work_of_separation_eV_per_guest": {"r²SCAN": 0.02, "PBEsol": -0.56, "RPBE": 0.06}, "at_this_coverage": {"r²SCAN": {"J_m2": 0.0, "percent_of_the_clean_work": 0.2}}, "agreement": "The methods disagree on the sign. In PBEsol it lowers the work of this parting, which isn't the easiest. In RPBE it raises the work of this parting, which isn't the easiest. In r²SCAN the value is within 0.05 eV of zero. They span 0.62 eV, or 111% of the largest."}, "notes_on_the_results": {"doubts": ["In r²SCAN, on the faces, the cell without the guest is magnetic, which may be an artefact."]}}, "structure": {"about": "The lowest form at the interface, relaxed in r²SCAN, in Å, from the guest outwards. The interface is normal to z.", "cell": [[10.749, 0.0, 0.0], [-5.375, 9.309, 0.0], [-5.375, 3.103, 21.653]], "atoms": "Si 0.00 0.00 0.00; Rh 1.30 -0.83 2.07; Rh 0.07 1.53 2.07; Rh -1.36 -0.71 2.07; Rh -1.31 2.27 -0.09; Rh -1.31 -2.27 -0.09; Rh 2.62 0.00 -0.09; Rh -2.69 -0.01 -0.09; Rh 1.34 2.33 -0.09; Rh 1.35 -2.33 -0.09; Rh 1.33 0.77 -2.25; Rh -1.33 0.76 -2.25; Rh 0.00 -1.54 -2.25; Rh 2.68 1.62 2.15; Rh -2.74 1.51 2.15; Rh 0.07 -3.13 2.16; Rh -0.01 3.09 -2.29; Rh -2.68 -1.56 -2.29; Rh 2.68 -1.55 -2.29; N -1.64 0.47 3.85; N 1.24 1.18 3.85; N 0.41 -1.66 3.85; Rh -1.26 3.81 2.07; Rh -2.67 -3.00 2.07; Rh 3.93 -0.82 2.07; Rh -4.03 2.28 -0.08; Rh 3.99 2.35 -0.08; Rh 0.04 -4.63 -0.08; Rh 4.03 -2.33 -0.11; Rh 1.42 3.95 2.08; Rh -4.13 -0.75 2.08; Rh 2.72 -3.20 2.08; Rh -2.69 3.09 -2.29; Rh 4.02 0.78 -2.29; Rh 2.69 3.10 -2.28; Rh -4.03 0.78 -2.28; Rh -1.33 -3.88 -2.29; Rh 1.34 -3.88 -2.28; Rh 0.00 1.54 -4.48; Rh 1.34 -0.77 -4.48; Rh -1.34 -0.78 -4.48; Ti -0.40 1.66 4.91; Ti -1.24 -1.18 4.91; Ti 1.64 -0.49 4.91; N -0.85 3.34 3.98; N -2.47 -2.41 3.98; N 3.33 -0.94 3.98; Rh -2.66 4.62 -0.10; Rh -2.67 -4.62 -0.10; Rh 5.33 -0.01 -0.10; Rh -2.68 1.54 -4.49; Rh 2.68 1.55 -4.49; Rh 0.01 -3.10 -4.49; Rh -3.97 3.77 2.07; N -3.66 2.63 3.86; Ti -3.26 0.96 4.91; Ti 2.47 2.34 4.91; Ti 0.80 -3.31 4.92; N 2.02 4.02 3.98; N -4.49 -0.27 3.98; N 2.48 -3.76 3.98; Rh 5.38 -1.54 -2.29; Rh 4.02 -3.89 -2.29; Rh 1.34 3.87 -4.47; Rh -4.02 -0.78 -4.47; Rh 2.69 -3.10 -4.47; Rh -5.49 1.55 2.07; Rh -1.34 3.87 -4.49; Rh -2.69 -3.10 -4.49; Rh 4.03 -0.78 -4.49; N 0.00 0.00 6.24; Rh 5.38 -3.11 2.04; Rh -5.37 3.10 -2.28; Rh 0.00 0.00 -6.65; Ti 0.39 4.52 4.91; Ti -4.11 -1.93 4.91; Ti 3.72 -2.60 4.91; Ti -2.49 3.87 4.87; N -2.06 2.14 6.24; N 2.89 0.71 6.24; N -0.82 -2.86 6.24; N 0.83 2.85 6.25; N -2.88 -0.72 6.25; N 2.06 -2.14 6.25; Rh 6.72 -2.32 -0.11; Rh 5.38 -4.66 -0.11; Rh -5.37 1.54 -4.47; Rh -4.02 3.88 -4.47; Rh 1.33 2.30 -6.68; Rh -2.66 -0.01 -6.68; Rh 1.33 -2.30 -6.68; Rh -1.36 2.33 -6.68; Rh 2.70 0.00 -6.68; Rh -1.34 -2.35 -6.68; N 5.38 -3.11 4.03; Rh 5.38 -3.11 -4.48; Ti -1.64 0.46 7.47; Ti 1.23 1.19 7.47; Ti 0.42 -1.66 7.47; Ti -5.37 3.10 4.78; Ti -6.15 0.23 4.87; N -6.63 1.86 3.86; Rh -6.66 3.98 2.07; N -4.96 1.44 6.20; Rh 6.73 -3.89 -2.29; Rh -4.02 2.33 -6.65; Rh 4.04 2.32 -6.65; N -1.24 5.01 6.27; Rh 0.00 -4.66 -6.65; N -3.72 -3.59 6.27; N 4.97 -1.43 6.27; Rh 4.04 -2.29 -6.68; Ti -0.85 3.32 7.45; Ti -2.45 -2.40 7.45; Ti 3.31 -0.93 7.45; N -5.82 4.82 3.86; Rh 2.67 -4.63 -6.66; Rh 5.42 0.00 -6.66; N -4.14 4.29 6.20; Ti -3.73 2.64 7.41; Ti -4.52 -0.22 7.44; N -0.41 1.66 8.68; N -1.23 -1.19 8.68; N 1.65 -0.48 8.68; Rh -6.72 3.88 -4.47; Rh -1.30 0.83 -8.87; Rh 1.37 0.71 -8.87; Rh -0.07 -1.55 -8.87; N -3.31 0.96 8.65; N 2.49 2.38 8.65; N 0.82 -3.35 8.65; Rh -0.06 3.13 -8.92; Rh -2.68 -1.62 -8.92; Rh 2.74 -1.52 -8.92; Ti 5.38 -3.11 7.44; Ti -2.92 5.50 7.44; Rh -3.94 0.81 -8.84; Rh 2.68 3.00 -8.84; Rh 1.27 -3.82 -8.84; N 0.41 4.53 8.62; N -4.13 -1.91 8.62; N 3.72 -2.63 8.62; Rh 5.34 -4.68 -6.68; N -2.49 3.81 8.64; Rh -2.71 3.19 -8.84; Rh 4.13 0.74 -8.84; Rh -1.41 -3.95 -8.84; Rh 6.75 -2.36 -6.68; N -7.02 3.57 6.20; Ti -6.60 1.91 7.41; Ti 0.00 0.00 10.11; Ti -7.47 5.21 4.87; Rh 3.98 -3.78 -8.85; Ti -2.11 2.13 9.97; Ti 2.91 0.76 9.97; Ti -0.79 -2.90 9.97; Ti 0.78 2.87 10.02; Ti -2.88 -0.77 10.02; Ti 2.10 -2.11 10.02; Rh 5.49 -1.56 -8.85; Ti -5.79 4.75 7.42; N -6.20 0.25 8.64; N -5.37 3.10 8.64; N -0.42 1.66 -10.62; N -1.23 -1.20 -10.62; N 1.65 -0.47 -10.62; Rh -5.37 3.10 -8.82; Ti -4.97 1.43 9.97; Ti -1.26 5.02 9.98; N -3.32 0.93 -10.75; N 2.48 2.40 -10.75; N 0.85 -3.35 -10.75; Rh 8.05 -4.70 -6.66; N 3.67 -2.64 -10.63; Ti -4.13 4.28 9.97; Ti -5.76 -1.42 9.98; N 4.49 0.26 -10.75; Rh 6.66 -3.98 -8.85; Ti -8.67 4.03 7.44; N 2.90 -5.56 -10.75; N -5.37 3.10 -10.80; N -7.43 5.24 8.64; N 6.64 -1.86 -10.63; Ti -7.02 3.58 9.97; N 5.82 -4.82 -10.63; N 8.74 -4.02 -10.75; Ti -9.09 5.69 9.98"}, "run_times": ["relaxations with the learned potential PET-MAD, which propose the guest's sites, 3 runs (108 to 187 atoms): 167 to 706 s each on 16 vCPUs (AMD EPYC).", "r²SCAN relaxation, 3 runs (108 to 109 atoms): 135 to 287 s each on 8 vCPUs (AMD EPYC, Intel Xeon).", "r²SCAN single point, with a search for lower electronic states, in the DFT code, 8 runs (108 to 188 atoms): 35 to 181 s each on one H200.", "r²SCAN single point, with a search for lower electronic states, in the DFT code, 5 runs (108 to 187 atoms): 524 to 2,110 s each on 16 vCPUs (AMD EPYC).", "PBEsol stresses of the perfect crystal, for its lattice, in the DFT code (1 atoms): 6 s on 16 vCPUs (AMD EPYC).", "PBEsol single point, with a search for lower electronic states, in the DFT code (108 atoms): 187 s on 16 vCPUs (AMD EPYC).", "PBEsol single point, with a search for lower electronic states, in the DFT code (108 atoms): 25 s on one H100.", "RPBE stresses of the perfect crystal, for its lattice, in the DFT code (1 atoms): 5 s on 16 vCPUs (AMD EPYC).", "RPBE single point, with a search for lower electronic states, in the DFT code (108 atoms): 287 s on 16 vCPUs (AMD EPYC).", "RPBE single point, with a search for lower electronic states, in the DFT code, 7 runs (108 to 188 atoms): 24 to 80 s each on one H200.", "r²SCAN relaxation, 6 runs (187 to 188 atoms): 14 to 25 s each on one H200.", "r²SCAN relaxation, 13 runs (187 to 188 atoms): 296 to 616 s each on 16 vCPUs (AMD EPYC, Intel Xeon).", "r²SCAN single point, with a search for lower electronic states, in the DFT code, in which at least one calculation stopped for want of memory, 2 runs (187 atoms): 2,620 to 2,653 s each on 16 vCPUs (AMD EPYC).", "PBEsol single point, with a search for lower electronic states, in the DFT code, 6 runs (187 to 188 atoms): 32 to 75 s each on one H200."]}